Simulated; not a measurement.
{"material": "amorphous In₆₇Zn₃₃ oxide", "nominal_atomic_percent": {"In": 28.69, "O": 57.17, "Zn": 14.13}, "how_its_cells_were_made": "The learned potential PET-MAD-S 1.6 cooled 6 melts of about 99 atoms (starting temperature 3100 to 3500 K) at 70 to 230 K/ps, with its pressure corrected to DFT's, to 45% of their starting temperature, and then to 300 K in a few ps. VASP, in r²SCAN+rVV10 without spin, then relaxed each glass's atoms and volume at 0 K. Springs kept the hot anions from pairing. So fast a quench leaves more disorder than a real glass has, and the composition may really crystallise or unmix.", "cells": 6, "density": {"method": "The volume that VASP's r²SCAN+rVV10 gave after the learned potential's quench.", "known_error": "It was 4% from the measured density (root mean square) in 45 oxide glasses and dense films.", "g_per_cm3": 6.5}, "thermal_conductivity": {"method": "Calculated by the harmonic theory of Allen and Feldman, in r²SCAN+rVV10 without spin, by our plane-wave PAW DFT code. That relaxed each cell's atoms again at its volume, to 0.003 eV/Å, and found its force constants by perturbation theory, at 500 eV and Γ. They were interpolated to 4×4×4 wavevectors, with the long-ranged forces of the Born charges. A mode's diffusivity sums its couplings to the others by the heat flux, and we gave that sum's delta function a Gaussian's standard deviation of 0.94 to 1 meV, which is four spacings of the lower half of the modes. The modes have Bose–Einstein statistics, and the structure is frozen at every temperature. Anharmonicity, the long free paths of sound waves, any electrons' heat and a film's interfaces are left out.", "known_error": "It usually reads low, and it failed its check on films. For about 55 bulk oxide glasses at room temperature, it gave a median 0.8 of the measured value, and 0.65 to 1.1 for eight in ten. About a quarter of those were measured as diffusivities, which we multiplied by our own heat capacities. For 19 oxide and nitride films the median was 0.8 too, but that range was 0.5 to 1.6, and it predicted the changes between one laboratory's films no better than assuming none. In–Zn and In–Ga–Zn oxides read 0.45 to 0.75, and no oxide of Hf or Zr could be checked. Other temperatures are nearly unchecked, and the cold values can be much lower still, as Si₃N₄'s was at 100 K.", "numerical_tests": "In tests on three to fourteen oxide cells each, other k-points, a higher cutoff or HSE06 moved the value at 300 K by under 2%. Twice the atoms moved Al₂O₃'s by 2%, and SiO₂'s by −1 ± 8%. VASP's force constants, with our own sum, agreed within 3% in two cells.", "cautions": ["Some of these results are doubtful; see the notes after them."], "at_300_k_w_per_m_k": 0.771, "its_standard_error_over_the_cells": 0.02, "by_cell_at_300_k_w_per_m_k": {"1": 0.714, "2": 0.837, "3": 0.757, "4": 0.817, "5": 0.752, "6": 0.751}, "thermal_diffusivity_at_300_k_mm2_per_s": 0.304, "by_temperature_w_per_m_k": {"100 K": 0.449, "150 K": 0.58, "200 K": 0.67, "250 K": 0.73, "300 K": 0.771, "400 K": 0.82, "500 K": 0.846, "600 K": 0.861}, "notes_on_the_results": {"cautions": ["In cell 1, the Bragg reflections are near or over our limit for a glass, so there may be some crystalline order."]}}, "minimum_thermal_conductivity": {"method": "Cahill and Pohl's formula, for comparison, with the speeds of sound from Voigt's averages of VASP's r²SCAN+rVV10 elastic constants. For those a learned potential proposed how the ions follow a strain.", "known_error": "For about 75 oxides and nitrides, the value at 300 K was a median 1.0 times the measured one, and 0.7 to 1.6 for eight in ten. Such cells' Young's moduli average about a fifth under the measured ones, so the speeds are probably a tenth low.", "longitudinal_and_transverse_speeds_km_per_s": [4.87, 2.39], "at_300_k_w_per_m_k": 0.87, "at_high_temperature_w_per_m_k": 0.97}, "thermodynamics": {"method": "Our harmonic sums over the same r²SCAN+rVV10 modes of our DFT code, at constant volume.", "known_error": "They weren't checked against measurements. They leave out anharmonicity, expansion, the glass transition and the configurational entropy.", "heat_capacity_j_per_g_k": {"100 K": 0.182, "150 K": 0.261, "200 K": 0.319, "250 K": 0.361, "300 K": 0.39, "400 K": 0.426, "500 K": 0.446, "600 K": 0.457}, "vibrational_entropy_at_300_k_j_per_k_and_mole_of_atoms": 23.1, "zero_point_energy_mev_per_atom": 58.6}, "vibrations": {"method": "Our sums over the same harmonic r²SCAN+rVV10 modes and Allen–Feldman diffusivities of our DFT code, with the cells pooled. A participation ratio is 1 where all atoms share a mode's energy equally.", "known_error": "They weren't checked against measurements. In four cells of various glasses, VASP's wavenumbers agreed within about 5 cm⁻¹ (root mean square). So small a cell describes the lowest band poorly, and overstates a localised mode's participation ratio.", "columns": ["per cent of the modes", "their mean diffusivity in mm²/s", "per cent of the conductivity at 300 K", "their mean participation ratio at Γ", "per cent of the infrared intensity at Γ, by the Born charges of every cell"], "by_wavenumber_per_cm": {"0 to 50": [2.2, 0.803, 7.1, 0.19, 0.3], "50 to 100": [10.6, 0.445, 19.1, 0.3, 1.3], "100 to 150": [13.3, 0.388, 20.5, 0.34, 2.1], "150 to 200": [10.0, 0.359, 13.9, 0.36, 3.6], "200 to 250": [8.6, 0.244, 7.8, 0.34, 4.9], "250 to 300": [6.6, 0.159, 3.7, 0.28, 9.4], "300 to 350": [6.5, 0.184, 4.0, 0.25, 14.0], "350 to 400": [6.9, 0.247, 5.4, 0.26, 20.3], "400 to 450": [7.2, 0.27, 5.7, 0.27, 17.1], "450 to 500": [6.9, 0.254, 4.7, 0.27, 10.4], "500 to 550": [6.7, 0.221, 3.7, 0.26, 7.2], "550 to 600": [6.6, 0.19, 2.8, 0.21, 4.6], "600 to 650": [5.2, 0.124, 1.3, 0.14, 3.1], "650 to 700": [2.3, 0.053, 0.2, 0.06, 1.3], "700 to 750": [0.4, 0.007, 0.0, 0.02, 0.4]}}, "dielectric_response": {"method": "Perturbation theory in r²SCAN+rVV10 by our DFT code, on a shifted 2×2×2 mesh, with the ions' part from the harmonic modes at Γ. One soft mode can dominate that part in a cell, so these are medians over every cell.", "known_error": "These weren't themselves checked against measurements. In 356 oxide cells both constants were a median 2% above those of a method in VASP, whose static constant erred by about 25% against measured oxides. That one was 1.6 to 1.8 times too high for five of nine films with much La or Zr, and only 0.4 to 0.6 of the four highest measured constants, those of Nb₂O₅, SrTa₂O₆, LaLuO₃ and a bismuth borate.", "electronic_dielectric_constant": 4.52, "static_dielectric_constant": 14.5, "mean_born_charges_e": {"In": 3.21, "O": -2.13, "Zn": 2.14}}, "notes_on_the_results": {"remarks": ["3 of the 6 melts showed Bragg peaks at first, and ended amorphous only when cooled again, faster."]}, "run_times": ["r²SCAN+rVV10 relaxation, perturbation theory with a field and Allen–Feldman sums in our DFT code, 6 runs (98 to 103 atoms): 599 to 784 s each on 16 vCPUs (AMD EPYC, Intel Xeon)."]}